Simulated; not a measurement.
{"formula": "AmSb3O9", "space_group": "Cmcm", "property": "relaxed structure and formation energy", "method": {"name": "r²SCAN", "program": "dft", "known_error": "On compounds of Pa to Cm in our tests, with or without rVV10, it missed over 50 measured formation enthalpies by 0.07 to 0.08 eV per atom and 147 volumes by 2.2% on average."}, "notes": ["DFT took every step of the relaxation. No distortion of lower symmetry was looked for, except any that an order of spins or orbitals brings, so the crystal may be unstable against one.", "The values with spin–orbit coupling rest on a further run, with no atom moved and the spins started along c. All the others leave it out. With Pa to Cm we haven't tested the coupling's effect on the formation energy against measurement, and it can differ much between functionals and between programs.", "The hull is built from a list of measured and predicted phases of these elements, in the same method. Most of those were relaxed by a learned potential and then loosely by DFT, which in a few left the potential's cell as it was.", "In our tests the cohesive energies of Th to Cm missed by up to 1 eV per atom.", "The density takes Am's mass number as 243.", "A label such as Sb1 counts that element's sites, in the structure's order.", "Our list of phases has no other structure of this formula, so none was compared.", "Nearly all the compounds of Am from which the hull is built are copies of like elements' compounds, so a missing competing phase is likelier than usual.", "A partly filled 5f shell has several states in r²SCAN, and a calculation can end in one that is up to 0.1 eV per atom above the lowest, with another gap and another ranking of the magnetic orders. In our tests against measurement, r²SCAN bound trivalent americium too weakly, by about 0.8 eV for each Am atom, and tetravalent by 0.4. So it can make americium divalent where it really isn't.", "The moments on americium are the spins alone, without the orbital moment. In trivalent americium, the usual kind, the orbital moment cancels the spin, so americium may really have no moment.", "Americium has no stable isotope, so this crystal is radioactive.", "Its two gaps alone don't show whether spin–orbit coupling has inverted the bands.", "With spin–orbit coupling a gap in r²SCAN is usually too narrow, unless the bands are inverted, so it needn't be nearer the real one than the gap without.", "r²SCAN can choose the wrong magnetic order, or give one to a crystal that really has none."], "caution": "Some of these results are doubtful; see the notes after them.", "structure": {"cell": {"a": 6.547, "b": 8.847, "c": 11.663}, "sites": [["Am", "4c", 0, 0.2571, 0.25], ["Sb", "4a", 0, 0, 0], ["Sb", "8f", 0, 0.3768, 0.5923], ["O", "4c", 0, 0.554, 0.25], ["O", "8f", 0, 0.1622, 0.6177], ["O", "8f", 0, 0.3957, 0.0751], ["O", "16h", 0.1951, 0.1147, 0.0996]], "relaxed_in": "r²SCAN", "before_relaxation": {"source": "a guess, made by putting other elements into another crystal's structure, with its cell estimated from like compounds, by learned potentials and a fit to DFT's volumes", "space_group": "Cmcm", "cell": {"a": 6.546, "b": 8.831, "c": 11.652}, "sites": [["Am", "4c", 0, 0.2536, 0.25], ["Sb", "4a", 0, 0, 0], ["Sb", "8f", 0, 0.3784, 0.593], ["O", "4c", 0, 0.55, 0.25], ["O", "8f", 0, 0.1629, 0.6179], ["O", "8f", 0, 0.394, 0.0745], ["O", "16h", 0.1947, 0.1135, 0.1007]]}}, "values": {"formation_energy_eV_per_atom": -1.871, "energy_above_hull_meV_per_atom": 0, "cohesive_energy_eV_per_atom": 4.6, "band_gap_eV": 0.66, "gap_is_direct": true, "least_direct_gap_eV": 0.66, "density_g_per_cm3": 7.4, "volume_Å3_per_atom": 12.99, "magnetic_order": "ferromagnetic", "kind_of_order_is_decided_in_this_method": false, "net_moment_μB_per_formula_unit": 6.0, "formation_energy_with_spin_orbit_eV_per_atom": -1.864, "band_gap_with_spin_orbit_eV": 0.23, "dimensions_of_bonding": 3, "is_polar": false, "nearest_neighbours_Å": {"Sb–O": 1.92, "Am–O": 2.38}, "neighbours": {"Am": "7 O (2 at 2.38, 4 at 2.51 and 1 at 2.63 Å)", "Sb1 and Sb2": "6 O at 1.92 to 2.02 Å [SbO₆ octahedron, angles 77 to 104°]", "O1 and O4": "2 Sb at 1.94 to 2.00 Å (129 to 143° apart) and 1 Am at 2.51 to 2.63 Å", "O2": "2 Sb at 1.92 and 1.99 Å (127° apart)", "O3": "2 Sb at 1.96 and 2.02 Å (101° apart) and 1 Am at 2.38 Å"}, "shortest_distances_of_other_pairs_Å": {"Sb–Sb": 3.06, "Am–Sb": 3.7}, "lowest_mixture_of_other_formulas": [{"formula": "Sb2O5", "space_group": "C2/c", "share_of_atoms": 0.538, "formation_energy_eV_per_atom": -1.415}, {"formula": "AmSbO4", "space_group": "P2_1/c", "share_of_atoms": 0.462, "formation_energy_eV_per_atom": -2.351, "structure_is_by_analogy": true}], "energy_above_that_mixture_meV_per_atom": -24}, "notes_on_the_results": {"notes": ["The lowest orders that were compared lie within 1 meV per magnetic atom of each other, so in this method the crystal would order only below about 10 K, if at all, unless other pairs of spins couple more strongly.", "Through its 7 O, Am shares edges with 4 Sb, and corners with 6 Sb. Through its 6 O, Sb1 shares edges with 2 Am, and corners with 6 Sb (Sb–O–Sb 127 to 129°). Through its 6 O, Sb2 shares edges with 1 Am and 1 Sb, and corners with 3 Am and 4 Sb (Sb–O–Sb 127 to 143°).", "The formation energy is relative to distorted double hcp Am (antiferromagnetic in r²SCAN, unlike the real metal), rhombohedral Sb and O₂ molecules.", "The relaxed crystal is itself among the listed phases, one built by analogy.", "The magnetic order is undecided, since the lowest states are too close to rank with confidence.", "The gap depends on the order: in r²SCAN and on the same k-points, another state, with opposed spins and no net moment, has a gap that is 0.07 eV wider.", "The band gap is direct, at the zone-boundary point k = (0, 1, 0). Both edges of the gap belong to the majority spin. The valence bands are as high at a point near k = (0.29, 0, 0), to within 0.01 eV. r²SCAN puts the filled 5f levels of americium too high and the empty ones too low, so the real gap may be much wider than r²SCAN's, as it was by 1.5 to 2 eV in our tests of three dioxides. Here k is in the reciprocal axes of the conventional cell."]}, "run_times": {"relaxation_and_ground_state": ["r²SCAN single point, 3 runs (26 atoms, spin-polarised): from 28 s to 64 s (both of those: 48 k-points, light settings) on 4 vCPUs (AMD EPYC), summing to 2.3 min.", "r²SCAN single point, 12 runs (spin-polarised): from 24 s (52 atoms, 32 k-points, light settings) to 9.1 min (52 atoms, 72 k-points) on 16 vCPUs, summing to 18 min.", "r²SCAN relaxation (26 atoms, 64 k-points, spin-polarised, 6 steps): 2.0 min on 16 vCPUs (Intel Xeon).", "r²SCAN single point with band energies, 3 runs (26 atoms, spin-polarised): from 36 s (144 k-points, bands at 12 k-points) to 2.1 min (144 k-points, bands at 81 k-points) on 16 vCPUs, summing to 3.4 min.", "r²SCAN+SOC single point with band energies, 2 runs (26 atoms, 48 k-points): 2.6 min (bands at 14 k-points) and 7.1 min (with a search for the band edges over many further k-points) on 16 vCPUs (AMD EPYC).", "Together these used 9.1 vCPU-hours."]}}